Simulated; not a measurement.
{"formula": "Ga2O3", "crystal": "α-Ga2O3", "space_group": "R-3c", "property": "how much a point defect lowers the lattice thermal conductivity", "of": {"defect": "F between the atoms", "charge": -1, "unpaired_electrons": 0, "masses_amu": {"F": 19.0}, "1e20_per_cm3_as_percent_of_the_atoms": 0.097}, "series": ["Defects between the atoms in α-Ga2O3, at a charge of −1, as scatterers of heat", "F between the atoms in α-Ga2O3, at each charge, as a scatterer of heat", "F between the atoms in different crystals, at a charge of −1, as a scatterer of heat"], "method": {"programs": "VASP 6.6.1 for the forces, phono3py 4.13 for three-phonon scattering and the Boltzmann equation, FourPhonon 1.3 for four-phonon scattering, and our own scripts for the sum over the three lowest branches, isotope scattering (by Tamura's formula), relaxations, force constants and T-matrix", "steps": ["The defect's spin and starting structure were taken from a separate search of ours in VASP, among several structures. By that search's energies in r²SCAN, set against HSE06's band edges, this is its stable charge for Fermi levels from 2.35 to 4.64 eV above the valence-band top, in a gap of 4.64 eV.", "It was relaxed in r²SCAN in supercells of 80 and 160 sites, and from r²SCAN's structure in HSE06 and in PBEsol in 80, each at that method's own lattice constants, in a uniform background charge. Its distances and stretching constants are given for the large supercell in r²SCAN, and for the small one in the other two.", "In each of those, force constants were calculated for the guest and its first neighbours, and for any far-moved or spin-bearing atoms and their neighbours, by moves of ±0.02 Å, with symmetry used for equivalent atoms. In r²SCAN's small supercell that was done for the nearest 15 atoms, out to about the second neighbours, and every method takes the outer ones' part from there. HSE06 and PBEsol take the change from the small supercell to the large one from r²SCAN. Further out, to about 8 Å, the change in the force constants comes from the defect's strain and the pure crystal's third-order constants.", "Each phonon's rate of scattering is the T-matrix's, which holds to all orders for one defect in an endless crystal (after Mingo and others, 2010). It's averaged over the defect's orientations, multiplied by the concentration, and added to the phonon's other rates. A rate that is given for a frequency is a weighted mean over the phonons within about 12% of it, each scaled to it as the fourth power (or within about 20% and as the square, for the pure crystal's). So near a sharp resonance it can be far from the rate at that very frequency. Mass and bonds interfere, so their separate parts don't add up to the whole. A resonance here is a frequency at which one scattering channel's phase shift rises through an odd multiple of π/2, where that channel scatters as strongly as it can. It may be sharp or very broad, and is counted only if the shift goes on by at least 0.1π before it falls back. The shifts are found with the crystal's spectrum smoothed over about 0.2% of its highest frequency, so a resonance that needs a sharper feature of that spectrum, such as a flat band's edge, isn't counted. In 200 tests on coarser grids of frequencies and wavevectors, 96% gave the same result within 3%. In the others the lowest resonance moved by up to 60%, or was found on only one grid.", "The pure crystal was relaxed in each method, at 0 K and with no thermal expansion. HSE06's was relaxed in r²SCAN with the hybrid's change in the forces and stress added, as found in a supercell of 80 atoms.", "Its harmonic force constants come from moving each atom by ±0.02 Å, in r²SCAN in a supercell of 160 atoms. HSE06's and PBEsol's are those, plus the method's own difference from r²SCAN in 80 atoms. Each supercell has one k-point, away from Γ, and a cutoff of 420 eV. The dipoles' long-range part has VASP's Born charges in PBEsol, and the electronic permittivity in r²SCAN from our DFT code. It's multiplied by 1.05 in HSE06 and 0.90 in PBEsol, as fitted to their distant force constants.", "Its third- and fourth-order constants were fitted to the forces in small, randomly shaken supercells, in r²SCAN and in PBEsol. HSE06 has no fit of its own. It takes r²SCAN's, with the third order multiplied by 0.96, the ratio of the two methods' cubic forces in one shaken supercell.", "The conductivity is the lattice's alone, with three-phonon, four-phonon and natural isotope scattering, and is a mean over directions unless one is named. Relaxation times were summed over a mesh of 2,535 wavevectors, except in the three lowest branches, which our own script summed over 6,000 distinct ones that crowd towards Γ. There the three- and four-phonon rates are interpolated, with the three-phonon ones near Γ calculated on meshes two and four times as fine. For longer waves than were calculated, both are taken to fall as the square of the frequency. What the full solution of the Boltzmann equation adds to the relaxation times' result was taken from a mesh of 441 wavevectors, and the tunnelling between branches was added."], "known_error": "This method missed our pass mark against measurements at 300 K. For 11 impurities that give few free carriers, r²SCAN's added thermal resistivity is typically off by a factor of 1.6, either way, where the mark was 1.5. The worst three are off by 2.5 to 3, and the conductivity itself typically by 22%. Of 21 pairs of their samples that differ clearly, 15 are in the right order. A twelfth impurity gave no result. No oxide or interstitial is in that check. It's much worse for dopants that give free carriers. For five in Si, 3C-SiC and GaN, the measured added resistivity is typically four times r²SCAN's, and can be far more, probably because the carriers' own scattering is left out. So these values aren't those of a crystal with that many free carriers. The change in the force constants is cut off beyond the nearest atoms, in every method alike. Against r²SCAN's own forces for a frozen sound wave, on ten dopants, that put the bonds' part of the scattering off by about 10% in the middle of the acoustic band, and by a typical factor of 1.5 (2.7 at worst) at the lowest frequencies tested, either way. Against published calculations of 12 defects, r²SCAN's added resistivity is within 40% for nine. For three shallow dopants it's about two to four times smaller than theirs, which we haven't explained."}, "results": {"r²SCAN": {"mean_conductivity_at_300_K_without_free_carriers_W_per_m_K": {"pure": 16.2, "1e17 per cm³": 16.2, "1e18 per cm³": 16.2, "1e19 per cm³": 16.1, "1e20 per cm³": 15.1, "1e21 per cm³": 10.8}, "defects_per_cm3_that_lower_it_by": {"a tenth": 1.6e+20, "half": "over 1e21"}, "with_1e20_defects_per_cm3": {"fall_at_300_K_percent": 6.9, "added_thermal_resistivity_at_300_K_m_K_per_kW": 4.6, "conductivity_at_300_K_with_part_of_the_scattering_W_per_m_K": {"the change of the bonds alone, as if the guest had no mass": 15.2}, "other_conductivities_W_per_m_K": {"across c, at 300 K": {"pure": 16.4, "with_defects": 15.3}, "along c, at 300 K": {"pure": 15.7, "with_defects": 14.6}, "at 200 K": {"pure": 28.0, "with_defects": 24.7}, "at 400 K": {"pure": 11.6, "with_defects": 11.0}, "at 600 K": {"pure": 7.45, "with_defects": 7.24}, "with boundaries that limit free paths to 20 nm, at 300 K": {"pure": 5.98, "with_defects": 5.56}, "with boundaries that limit free paths to 100 nm, at 300 K": {"pure": 9.24, "with_defects": 8.47}, "with boundaries that limit free paths to 1000 nm, at 300 K": {"pure": 13.1, "with_defects": 12.1}}, "below_which_half_of_the_heat_is_carried_by_relaxation_times_at_300_K": {"frequency_THz": {"pure": 2.6}, "free_path_nm": {"pure": 65}}, "mean_scattering_rates_of_phonons_at_300_K_per_ns": {"1.5 THz": {"by_the_defects": 0.67, "by_their_bonds_alone": 0.63, "in_the_pure_crystal": 40}, "2 THz": {"by_the_defects": 2.1, "by_their_bonds_alone": 1.9, "in_the_pure_crystal": 70}, "3 THz": {"by_the_defects": 16, "by_their_bonds_alone": 11, "in_the_pure_crystal": 180}, "4 THz": {"by_the_defects": 68, "by_their_bonds_alone": 50, "in_the_pure_crystal": 370}, "6 THz": {"by_the_defects": 88, "by_their_bonds_alone": 65, "in_the_pure_crystal": 420}, "8 THz": {"by_the_defects": 80, "by_their_bonds_alone": 96, "in_the_pure_crystal": 850}}}, "lowest_resonance": {"frequency_THz": 4.1}, "the_guest's_neighbours": [{"to": "2 Ga", "distance_Å": 1.89, "stretching_constant_eV_per_Å2": 8.0}, {"to": "6 O", "distance_Å": 2.28, "stretching_constant_eV_per_Å2": 6.9}], "principal_stiffnesses_against_moving_that_atom_alone_eV_per_Å2": {"F": [9.4, 9.4, 26.1]}}, "HSE06": {"mean_conductivity_at_300_K_without_free_carriers_W_per_m_K": {"pure": 14.6, "1e17 per cm³": 14.6, "1e18 per cm³": 14.6, "1e19 per cm³": 14.5, "1e20 per cm³": 13.6, "1e21 per cm³": 9.78}, "defects_per_cm3_that_lower_it_by": {"a tenth": 1.6e+20, "half": "over 1e21"}, "with_1e20_defects_per_cm3": {"fall_at_300_K_percent": 6.7, "added_thermal_resistivity_at_300_K_m_K_per_kW": 4.9, "conductivity_at_300_K_with_part_of_the_scattering_W_per_m_K": {"the change of the bonds alone, as if the guest had no mass": 13.7}, "other_conductivities_W_per_m_K": {"across c, at 300 K": {"pure": 14.7, "with_defects": 13.7}, "along c, at 300 K": {"pure": 14.4, "with_defects": 13.4}, "at 200 K": {"pure": 24.8, "with_defects": 22.0}, "at 400 K": {"pure": 10.4, "with_defects": 9.96}, "at 600 K": {"pure": 6.83, "with_defects": 6.64}, "with boundaries that limit free paths to 20 nm, at 300 K": {"pure": 5.68, "with_defects": 5.29}, "with boundaries that limit free paths to 100 nm, at 300 K": {"pure": 8.57, "with_defects": 7.89}, "with boundaries that limit free paths to 1000 nm, at 300 K": {"pure": 11.9, "with_defects": 11.0}}, "below_which_half_of_the_heat_is_carried_by_relaxation_times_at_300_K": {"frequency_THz": {"pure": 2.6}, "free_path_nm": {"pure": 58}}, "mean_scattering_rates_of_phonons_at_300_K_per_ns": {"1.5 THz": {"by_the_defects": 0.8, "by_their_bonds_alone": 0.76, "in_the_pure_crystal": 47}, "2 THz": {"by_the_defects": 2.6, "by_their_bonds_alone": 2.3, "in_the_pure_crystal": 82}, "3 THz": {"by_the_defects": 21, "by_their_bonds_alone": 15, "in_the_pure_crystal": 220}, "4 THz": {"by_the_defects": 70, "by_their_bonds_alone": 54, "in_the_pure_crystal": 420}, "6 THz": {"by_the_defects": 94, "by_their_bonds_alone": 72, "in_the_pure_crystal": 470}, "8 THz": {"by_the_defects": 95, "by_their_bonds_alone": 110, "in_the_pure_crystal": 980}}}, "lowest_resonance": {"frequency_THz": 4.1}, "the_guest's_neighbours": [{"to": "2 Ga", "distance_Å": 1.89, "stretching_constant_eV_per_Å2": 7.3}, {"to": "6 O", "distance_Å": 2.27, "stretching_constant_eV_per_Å2": 7.1}], "principal_stiffnesses_against_moving_that_atom_alone_eV_per_Å2": {"F": [9.5, 9.5, 25.8]}}, "PBEsol": {"mean_conductivity_at_300_K_without_free_carriers_W_per_m_K": {"pure": 15.1, "1e17 per cm³": 15.1, "1e18 per cm³": 15.1, "1e19 per cm³": 15.0, "1e20 per cm³": 14.1, "1e21 per cm³": 10.1}, "defects_per_cm3_that_lower_it_by": {"a tenth": 1.6e+20, "half": "over 1e21"}, "with_1e20_defects_per_cm3": {"fall_at_300_K_percent": 6.7, "added_thermal_resistivity_at_300_K_m_K_per_kW": 4.8, "conductivity_at_300_K_with_part_of_the_scattering_W_per_m_K": {"the change of the bonds alone, as if the guest had no mass": 14.2}, "other_conductivities_W_per_m_K": {"across c, at 300 K": {"pure": 15.4, "with_defects": 14.4}, "along c, at 300 K": {"pure": 14.4, "with_defects": 13.4}, "at 200 K": {"pure": 26.0, "with_defects": 23.1}, "at 400 K": {"pure": 10.8, "with_defects": 10.3}, "at 600 K": {"pure": 6.99, "with_defects": 6.8}, "with boundaries that limit free paths to 20 nm, at 300 K": {"pure": 5.72, "with_defects": 5.33}, "with boundaries that limit free paths to 100 nm, at 300 K": {"pure": 8.75, "with_defects": 8.05}, "with boundaries that limit free paths to 1000 nm, at 300 K": {"pure": 12.3, "with_defects": 11.4}}, "below_which_half_of_the_heat_is_carried_by_relaxation_times_at_300_K": {"frequency_THz": {"pure": 2.5}, "free_path_nm": {"pure": 62}}, "mean_scattering_rates_of_phonons_at_300_K_per_ns": {"1.5 THz": {"by_the_defects": 0.73, "by_their_bonds_alone": 0.69, "in_the_pure_crystal": 43}, "2 THz": {"by_the_defects": 2.4, "by_their_bonds_alone": 2.1, "in_the_pure_crystal": 75}, "3 THz": {"by_the_defects": 22, "by_their_bonds_alone": 14, "in_the_pure_crystal": 200}, "4 THz": {"by_the_defects": 64, "by_their_bonds_alone": 52, "in_the_pure_crystal": 380}, "6 THz": {"by_the_defects": 79, "by_their_bonds_alone": 64, "in_the_pure_crystal": 420}, "8 THz": {"by_the_defects": 100, "by_their_bonds_alone": 110, "in_the_pure_crystal": 940}}}, "lowest_resonance": {"frequency_THz": 3.9}, "the_guest's_neighbours": [{"to": "2 Ga", "distance_Å": 1.89, "stretching_constant_eV_per_Å2": 7.2}, {"to": "6 O", "distance_Å": 2.28, "stretching_constant_eV_per_Å2": 6.4}], "principal_stiffnesses_against_moving_that_atom_alone_eV_per_Å2": {"F": [8.3, 8.3, 24.9]}}}, "agreement": "At 300 K, 1e20 of these defects per cm³ lower the mean conductivity by 6.9% in r²SCAN, 6.7% in HSE06 and 6.7% in PBEsol. So the methods agree closely on the added resistivity, whose largest value is 1.07 times the smallest. The lowest resonance is at 4.1 THz in r²SCAN, 4.1 THz in HSE06 and 3.9 THz in PBEsol.", "structure": {"host": {"cell_in_Å": {"r²SCAN": {"a": 4.996, "c": 13.465}, "HSE06": {"a": 4.986, "c": 13.454}, "PBEsol": {"a": 5.004, "c": 13.452}}, "sites_in_r²SCAN": [["Ga", "12c", 0.0, 0.0, 0.1448], ["O", "18e", 0.3033, 0.0, 0.25]], "starting_structure": "a measured one from the Crystallography Open Database"}, "the_guest's_place_in_r²SCAN_as_fractions_of_the_cell": [0.0, 0.0, 0.0], "nearby_atoms_in_r²SCAN_in_Å_from_the_guest_with_x_along_a_and_y_in_the_plane_of_a_and_b": [["F", 0.0, 0.0, 0.0], ["Ga", 0.0, 0.0, 1.89], ["Ga", 0.0, 0.0, -1.89], ["O", 1.05, 1.59, 1.25], ["O", 1.91, -0.12, -1.25], ["O", -1.91, 0.12, 1.25], ["O", 0.85, -1.71, 1.25], ["O", -1.05, -1.59, -1.25], ["O", -0.85, 1.71, -1.25], ["Ga", 2.51, 1.44, -0.27], ["Ga", 0.01, 2.9, 0.27], ["Ga", -2.5, 1.46, -0.27], ["Ga", 2.5, -1.46, 0.27], ["Ga", -0.01, -2.9, -0.27], ["Ga", -2.51, -1.44, 0.27]]}, "notes": {"on all the methods": ["These values are for this defect alone, spread at random, with no clusters or precipitates. The higher concentrations may be far more than the crystal can dissolve.", "A charged defect comes with free carriers or with other defects that balance its charge, and their own scattering is left out, as is any heat that carriers conduct. For a shallow dopant, the free carriers can scatter more than the dopant does.", "The charge's pull on the ions is included only within the supercell. In 16 tests in r²SCAN, carrying it on to 11 Å by Coulomb's law typically raised the added resistivity by about 10% (from −4 to +21%), so it's probably a little low here, unless other charges screen that pull. The rates at the lowest frequencies typically rose by half, and at most nearly threefold, while some others fell. In 56 more tests it moved the lowest resonance by over 10% in about a tenth, and at most by a factor of two.", "Spin–orbit coupling is left out.", "In r²SCAN, the added resistivity at 1e20 per cm³ changes by 1.1% without the finest mesh of wavevectors, by relaxation times, and by 2.6% if the second neighbours' own force constants come from the strain alone.", "One of the pure crystal's shear moduli can be found from its long waves in two ways, which elasticity requires to agree. As speeds of sound, they differ by 13% in r²SCAN, probably from errors in the supercell's most distant force constants. ", "The pure crystal's own force constants and scattering rates were calculated once beforehand, in 842 core-hours, which the runs below leave out.", "VASP prints its BRMIX warning once in a charged cell's first, rough run, since that starts from neutral atoms' density. That one is harmless."]}, "run_times": ["r²SCAN relaxation in VASP (81 atoms): 911 s on 16 vCPUs (AMD EPYC).", "r²SCAN force constants in VASP (81 atoms): 2,324 s on 16 vCPUs (Intel Xeon).", "the change in the force constants, and the supercell's stability, 4 runs: 1 to 3 s each on 4 vCPUs (AMD EPYC, Intel Xeon).", "r²SCAN relaxation in VASP (161 atoms): 1,021 s on 32 vCPUs (AMD EPYC).", "r²SCAN force constants in VASP, 3 runs (161 atoms): 1,672 to 2,976 s each on 32 vCPUs (AMD EPYC, Intel Xeon).", "the T-matrix, and the Boltzmann equation in phono3py, 3 runs: 162 to 227 s each on 16 vCPUs (Intel Xeon).", "the scattering's phase shifts, for any resonances, 3 runs: 58 to 70 s each on 16 vCPUs (AMD EPYC).", "HSE06 relaxation in VASP (81 atoms): 1,123 s on 32 vCPUs (AMD EPYC).", "HSE06 force constants in VASP, 3 runs (81 atoms): 2,254 to 3,035 s each on 32 vCPUs (AMD EPYC).", "PBEsol relaxation in VASP (81 atoms): 350 s on 16 vCPUs (Intel Xeon).", "PBEsol force constants in VASP (81 atoms): 1,227 s on 16 vCPUs (AMD EPYC)."]}